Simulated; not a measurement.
{"formula": "Na2PbP2O7", "space_group": "P-1", "property": "elastic stiffness", "method": {"name": "r²SCAN, from the stresses under strains of about 1% with the atoms relaxed, at 0 K", "program": "dft", "known_error": "In our tests of r²SCAN on semiconductors and insulators without moments, the bulk modulus was typically 6% from the measured one (167 crystals), and the shear modulus 4%, mostly too high (57)."}, "notes": ["The constants are the independent ones, in Voigt's notation, with x along a and y in the plane of a and b.", "The first three moduli are a polycrystal's, as Hill's means of Reuss's and Voigt's bounds, and they give the sound speeds and the Debye temperature. The hydrostatic bulk modulus is a single crystal's, in the limit of zero pressure. The minimum conductivity is Cahill's estimate of what vibrations alone would carry in the same solid fully disordered, at high temperature, and isn't the crystal's.", "An elastically stable crystal can still have unstable vibrations.", "The values leave out spin–orbit coupling.", "The remaining notes are on the crystal's structure and ground state.", "The gap in r²SCAN is typically 20 to 30% too narrow, by our tests.", "With spin–orbit coupling a gap in r²SCAN is usually too narrow, so it needn't be nearer the real one than the gap without."], "caution": "Some of these results are doubtful; see the notes after them.", "values": {"bulk_modulus_GPa": 42.6, "shear_modulus_GPa": 22.4, "young_modulus_GPa": 57.2, "poisson_ratio": 0.28, "elastically_stable": true, "elastic_constants_GPa": {"C11": 74.2, "C12": 21.6, "C13": 24.2, "C22": 91.1, "C23": 34.1, "C33": 76.0, "C44": 26.1, "C55": 27.9, "C66": 23.1, "C14": 7.0, "C15": 5.3, "C16": 4.1, "C24": 2.2, "C25": -0.9, "C26": -0.7, "C34": 2.8, "C35": -2.5, "C36": 14.1, "C45": 4.4, "C46": -0.2, "C56": 13.4}, "density_g_per_cm3": 4.48, "hydrostatic_bulk_modulus_GPa": 40.6, "bulk_modulus_bounds_GPa": [40.6, 44.6], "shear_modulus_bounds_GPa": [18.7, 26.2], "universal_anisotropy_index": 2.1, "bulk_over_shear_modulus": 1.9, "young_moduli_along_x_y_z_GPa": [62.4, 70.8, 45.1], "linear_compressibilities_along_x_y_z_per_TPa": [9.35, 4.98, 10.3], "longitudinal_sound_speed_km_per_s": 4.02, "transverse_sound_speed_km_per_s": 2.24, "mean_sound_speed_km_per_s": 2.49, "debye_temperature_K": 314, "minimum_lattice_thermal_conductivity_W_per_m_K": 0.85}, "structure": {"cell": {"a": 5.502, "b": 6.915, "c": 9.371, "alpha": 105.9, "beta": 96.77, "gamma": 108.7}, "sites": [["Na", "2i", 0.0909, 0.2856, 0.4927], ["Na", "2i", 0.3488, 0.6325, 0.2711], ["Pb", "2i", 0.1378, 0.1306, 0.8732], ["P", "2i", 0.2512, 0.6374, 0.8589], ["P", "2i", 0.4776, 0.8602, 0.6577], ["O", "2i", 0.0143, 0.6941, 0.8168], ["O", "2i", 0.2163, 0.4076, 0.7605], ["O", "2i", 0.2357, 0.0258, 0.342], ["O", "2i", 0.3257, 0.0134, 0.6748], ["O", "2i", 0.332, 0.6553, 0.5241], ["O", "2i", 0.3441, 0.6793, 0.027], ["O", "2i", 0.4962, 0.7978, 0.8137]], "relaxed_in": "r²SCAN", "starting_structure": "a measured one from the Crystallography Open Database"}, "ground_state": {"method": "r²SCAN", "program": "dft", "energy_above_hull_meV_per_atom": 0, "magnetic_order": "none"}, "notes_on_the_results": {"notes": ["The crystal is so anisotropic that its polycrystal's shear modulus, and what follows from that, is only a rough guide."]}, "run_times": {"this_property": ["r²SCAN relaxation in a fixed cell for the elastic constants, 13 runs (24 atoms, 72 k-points): from 23 s (4 steps) to 41 s (8 steps) on 16 vCPUs (AMD EPYC), summing to 7.6 min."]}}